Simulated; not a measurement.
{"material": "amorphous Ti₀.₈Al₀.₂O₁.₉ on 3C-SiC", "family": "amorphous insulators on silicon, germanium and other cubic channels", "design": {"channel": "3C-SiC", "host": "Ti", "guest": "Al", "share": 0.2, "nitrogen": 0}, "what": "one periodic stack of amorphous Ti₀.₈Al₀.₂O₁.₉ and 3C-SiC(001), with two interfaces", "formula": "Al6Ti24C60O77Si70", "method": "A stack is periodic, with two abrupt interfaces on 3C-SiC(001), and has no native oxide, interlayer, hydrogen or fixed charge. Both of the channel's faces end in Si. The insulator has just enough extra anions to take the electrons of the faces' cut bonds. The insulator was melted and quenched between the faces by the learned potential PET-MAD, with every mass set to 25 u, under restraints that keep the channel whole, its back bonds free of anions, the anions apart and the film unpolarised. Then r²SCAN relaxed it for up to about eight steps at one k-point, with the channel's inner planes held, and lined up the two sides by the potentials at their atoms. The insulator's edges are medians over 6 cells of the glass alone, which PET-MAD quenched and r²SCAN relaxed. They are from PBE0 with 1/ε∞ of exact exchange, in one snapshot of PET-MAD's zero-point and 300 K vibrations. The channel's edges are HSE06's at r²SCAN's lattice, with the valence edge raised as spin–orbit coupling raises r²SCAN's. The code is our DFT code, but for the channel's lattice and spin–orbit shift and the glass's ε∞, which are VASP's.", "check_against_measurements": {"summary": "This method failed its check, against internal photoemission from one group on 12 channels and photoemission from seven groups on silicon. Between channels, a change in the insulator's conduction edge over the channel's valence edge was 0.68 eV off (root mean square), where 0.5 was allowed and predicting no change gives 0.70. A change of insulator was 0.69 eV off for electrons, against 0.64, and 0.87 for holes, against 0.92. Without silica, both were about twice as far off as predicting no change. Against internal photoemission, the conduction edges of insulators other than silica lay 0.5 eV too low on silicon, on average, and 0.5 eV too high on germanium. Barriers for holes were 0.7 eV too high on average, and Al₂O₃'s and HfO₂'s on silicon 0.9 to 2.3 eV too high. Nine of the alloy channels weren't compared, SiGe among them. The channel's gap, which the barrier for electrons subtracts, is unchecked, as are the density, the permittivity and the bonds.", "properties": {}}, "caveats": ["The potential feels no long-range field, and it sets where the ions near the interface end up, and so the interface's dipole. Melting eight pairs again in r²SCAN moved their mean barriers by up to 0.7 eV, and the standard errors leave that out.", "A stack has a gap if r²SCAN gives it over 0.3 eV at its one k-point. The others are averaged in, and the mean is unsound if they are the majority.", "By our own rule, a cell is partly crystallised if its cations' strongest Bragg peak is over half a perfect crystal's. Glassy ones have 0.15 to 0.4 of it, and some lie between.", "The hybrid's gaps of these glasses can miss those of real films by about 2 eV either way. Silica's is 9.9 eV against a measured 8.9 (Afanas'ev and Stesmans, 2000)."], "this_stack": {"electron_barrier_ev": 0.702, "hole_barrier_ev": 1.796, "r2scan_gap_at_one_k_point_ev": 1.78}, "mean_of_all_stacks": {"electron_barrier_ev": 0.821, "hole_barrier_ev": 1.677, "percent_with_a_gap": 100.0}, "partly_crystallised": false, "strongest_bragg_peak_of_the_cations": 0.305, "mean_atom_of_the_channel_faces": {"bonds_to_insulator_anions": 2.05, "bonds_to_insulator_cations": 0.0, "bonds_along_the_face": 0.0, "share_with_under_four_bonds": 0.0}, "largest_force_left_ev_angstrom": 0.087, "quench_ps": 14.1, "structure_from_learned_potential": {"lattice_angstrom": [[8.708, 4.354, 0.0], [-4.354, 8.708, 0.0], [0.0, 0.0, 32.014]], "sites_fractional": [["Si", 0.9898, 0.9955, 0.4057], ["Si", 0.2991, 0.1053, 0.418], ["Si", 0.1913, 0.3994, 0.4064], ["Si", 0.4792, 0.4941, 0.4051], ["Si", 0.4105, 0.8035, 0.4056], ["Si", 0.6996, 0.9015, 0.4048], ["Si", 0.6066, 0.2022, 0.4055], ["Si", 0.8986, 0.2993, 0.4067], ["Si", 0.764, 0.5975, 0.4109], ["Si", 0.128, 0.7021, 0.408], ["C", 0.2479, 0.2457, 0.3768], ["C", 0.3496, 0.9564, 0.3768], ["C", 0.4479, 0.6499, 0.3723], ["C", 0.5475, 0.3501, 0.373], ["C", 0.6518, 0.0509, 0.3724], ["C", 0.7464, 0.7465, 0.3739], ["C", 0.8448, 0.4558, 0.3769], ["C", 0.9468, 0.1494, 0.3731], ["C", 0.0503, 0.8448, 0.3749], ["C", 0.1517, 0.5507, 0.3728], ["Si", 0.1006, 0.1982, 0.3408], ["Si", 0.2014, 0.9021, 0.3412], ["Si", 0.2991, 0.5998, 0.3386], ["Si", 0.3964, 0.2965, 0.3406], ["Si", 0.4973, 0.0025, 0.3406], ["Si", 0.5983, 0.6989, 0.339], ["Si", 0.6979, 0.4014, 0.34], ["Si", 0.7999, 0.1, 0.3389], ["Si", 0.9003, 0.7958, 0.3405], ["Si", 0.9975, 0.5032, 0.3409], ["C", 0.15, 0.05, 0.306], ["C", 0.45, 0.15, 0.306], ["C", 0.35, 0.45, 0.306], ["C", 0.65, 0.55, 0.306], ["C", 0.55, 0.85, 0.306], ["C", 0.85, 0.95, 0.306], ["C", 0.75, 0.25, 0.306], ["C", 0.05, 0.35, 0.306], ["C", 0.95, 0.65, 0.306], ["C", 0.25, 0.75, 0.306], ["Si", 0.0, 0.0, 0.272], ["Si", 0.3, 0.1, 0.272], ["Si", 0.2, 0.4, 0.272], ["Si", 0.5, 0.5, 0.272], ["Si", 0.4, 0.8, 0.272], ["Si", 0.7, 0.9, 0.272], ["Si", 0.6, 0.2, 0.272], ["Si", 0.9, 0.3, 0.272], ["Si", 0.8, 0.6, 0.272], ["Si", 0.1, 0.7, 0.272], ["C", 0.25, 0.25, 0.238], ["C", 0.35, 0.95, 0.238], ["C", 0.45, 0.65, 0.238], ["C", 0.55, 0.35, 0.238], ["C", 0.65, 0.05, 0.238], ["C", 0.75, 0.75, 0.238], ["C", 0.85, 0.45, 0.238], ["C", 0.95, 0.15, 0.238], ["C", 0.05, 0.85, 0.238], ["C", 0.15, 0.55, 0.238], ["Si", 0.1, 0.2, 0.204], ["Si", 0.2, 0.9, 0.204], ["Si", 0.3, 0.6, 0.204], ["Si", 0.4, 0.3, 0.204], ["Si", 0.5, 1.0, 0.204], ["Si", 0.6, 0.7, 0.204], ["Si", 0.7, 0.4, 0.204], ["Si", 0.8, 0.1, 0.204], ["Si", 0.9, 0.8, 0.204], ["Si", 1.0, 0.5, 0.204], ["C", 0.15, 0.05, 0.17], ["C", 0.45, 0.15, 0.17], ["C", 0.35, 0.45, 0.17], ["C", 0.65, 0.55, 0.17], ["C", 0.55, 0.85, 0.17], ["C", 0.85, 0.95, 0.17], ["C", 0.75, 0.25, 0.17], ["C", 0.05, 0.35, 0.17], ["C", 0.95, 0.65, 0.17], ["C", 0.25, 0.75, 0.17], ["Si", 0.0, 0.0, 0.136], ["Si", 0.3, 0.1, 0.136], ["Si", 0.2, 0.4, 0.136], ["Si", 0.5, 0.5, 0.136], ["Si", 0.4, 0.8, 0.136], ["Si", 0.7, 0.9, 0.136], ["Si", 0.6, 0.2, 0.136], ["Si", 0.9, 0.3, 0.136], ["Si", 0.8, 0.6, 0.136], ["Si", 0.1, 0.7, 0.136], ["C", 0.25, 0.25, 0.102], ["C", 0.35, 0.95, 0.102], ["C", 0.45, 0.65, 0.102], ["C", 0.55, 0.35, 0.102], ["C", 0.65, 0.05, 0.102], ["C", 0.75, 0.75, 0.102], ["C", 0.85, 0.45, 0.102], ["C", 0.95, 0.15, 0.102], ["C", 0.05, 0.85, 0.102], ["C", 0.15, 0.55, 0.102], ["Si", 0.0992, 0.2053, 0.069], ["Si", 0.1981, 0.9026, 0.0691], ["Si", 0.2989, 0.6, 0.0654], ["Si", 0.4012, 0.2997, 0.0682], ["Si", 0.5012, 0.994, 0.0689], ["Si", 0.5953, 0.6943, 0.0657], ["Si", 0.6978, 0.3995, 0.0671], ["Si", 0.7999, 0.1004, 0.0694], ["Si", 0.898, 0.8023, 0.0688], ["Si", 0.002, 0.5043, 0.067], ["C", 0.148, 0.0565, 0.0366], ["C", 0.4551, 0.1448, 0.037], ["C", 0.3497, 0.4446, 0.0303], ["C", 0.6417, 0.5435, 0.0292], ["C", 0.5443, 0.8443, 0.0318], ["C", 0.8468, 0.9527, 0.0354], ["C", 0.7532, 0.2476, 0.0352], ["C", 0.0528, 0.3536, 0.0324], ["C", 0.9464, 0.656, 0.0336], ["C", 0.2427, 0.7569, 0.033], ["Si", 0.9933, 0.0208, 0.0036], ["Si", 0.3036, 0.0974, 0.0057], ["Si", 0.2057, 0.3757, 0.9966], ["Si", 0.4987, 0.4587, 0.9911], ["Si", 0.3837, 0.8181, 0.9972], ["Si", 0.7012, 0.8927, 0.0013], ["Si", 0.6087, 0.1787, 0.0035], ["Si", 0.8981, 0.3064, 0.0011], ["Si", 0.7984, 0.5996, 0.9999], ["Si", 0.0818, 0.7385, 0.9999], ["O", 0.3597, 0.9903, 0.8514], ["Ti", 0.9681, 0.7077, 0.4934], ["O", 0.7543, 0.0269, 0.591], ["Ti", 0.2504, 0.6139, 0.9277], ["O", 0.4936, 0.1111, 0.5475], ["O", 0.1851, 0.4332, 0.9496], ["O", 0.8334, 0.8653, 0.7503], ["Ti", 0.623, 0.1637, 0.5929], ["O", 0.2783, 0.9152, 0.5329], ["O", 0.6547, 0.0382, 0.9773], ["O", 0.7324, 0.2728, 0.6328], ["O", 0.5219, 0.3548, 0.5815], ["O", 0.8581, 0.7528, 0.832], ["O", 0.7741, 0.1372, 0.7285], ["Ti", 0.3729, 0.2398, 0.5124], ["O", 0.6345, 0.9456, 0.8218], ["O", 0.5656, 0.3093, 0.9755], ["O", 0.0666, 0.3747, 0.5816], ["Ti", 0.6165, 0.2345, 0.7237], ["O", 0.2648, 0.1869, 0.712], ["O", 0.3367, 0.4498, 0.4301], ["O", 0.1673, 0.7161, 0.8813], ["O", 0.2082, 0.2058, 0.8921], ["Ti", 0.7318, 0.8187, 0.7942], ["O", 0.311, 0.563, 0.5774], ["O", 0.4472, 0.2998, 0.8634], ["Al", 0.1584, 0.2241, 0.6036], ["O", 0.7949, 0.7774, 0.523], ["O", 0.2456, 0.0707, 0.6273], ["O", 0.5644, 0.7892, 0.7617], ["O", 0.5296, 0.2647, 0.7728], ["O", 0.2719, 0.7554, 0.4309], ["O", 0.9866, 0.1723, 0.6197], ["O", 0.9472, 0.1611, 0.9773], ["O", 0.7633, 0.2775, 0.5515], ["O", 0.3722, 0.798, 0.6823], ["O", 0.8426, 0.9495, 0.4293], ["O", 0.7991, 0.6628, 0.4575], ["Al", 0.2255, 0.0863, 0.7556], ["O", 0.3519, 0.9528, 0.7637], ["O", 0.3761, 0.7271, 0.9557], ["O", 0.5109, 0.3151, 0.6761], ["O", 0.0428, 0.8747, 0.4872], ["Al", 0.6251, 0.3876, 0.5366], ["O", 0.3466, 0.9687, 0.9773], ["O", 0.2687, 0.2292, 0.9771], ["O", 0.7781, 0.6207, 0.6762], ["Ti", 0.1402, 0.0141, 0.5085], ["Ti", 0.6798, 0.4513, 0.6612], ["O", 0.2414, 0.162, 0.5554], ["Ti", 0.1556, 0.5009, 0.5451], ["Ti", 0.8078, 0.6626, 0.5709], ["O", 0.613, 0.5437, 0.4325], ["Ti", 0.8768, 0.326, 0.5947], ["O", 0.506, 0.074, 0.706], ["O", 0.0453, 0.3482, 0.4305], ["O", 0.4689, 0.1508, 0.4288], ["O", 0.9008, 0.9405, 0.665], ["Ti", 0.7848, 0.7815, 0.6526], ["O", 0.4327, 0.4872, 0.945], ["O", 0.8161, 0.4973, 0.6078], ["Al", 0.2087, 0.0868, 0.8515], ["O", 0.7521, 0.2505, 0.4305], ["O", 0.1888, 0.6679, 0.515], ["O", 0.6667, 0.7323, 0.606], ["O", 0.7188, 0.3974, 0.7113], ["O", 0.0608, 0.0346, 0.7449], ["O", 0.0392, 0.8864, 0.9775], ["O", 0.1238, 0.0444, 0.4323], ["O", 0.7517, 0.7488, 0.9763], ["O", 0.0692, 0.9771, 0.8451], ["Ti", 0.9285, 0.9924, 0.6017], ["O", 0.2712, 0.4924, 0.8793], ["O", 0.2412, 0.3837, 0.5127], ["O", 0.9654, 0.5798, 0.5376], ["O", 0.2862, 0.3248, 0.6308], ["O", 0.5025, 0.5586, 0.6442], ["Ti", 0.4913, 0.751, 0.6399], ["O", 0.6792, 0.5535, 0.533], ["Ti", 0.2719, 0.619, 0.8316], ["Ti", 0.4796, 0.8893, 0.7199], ["O", 0.0153, 0.0233, 0.5515], ["O", 0.2846, 0.1289, 0.4736], ["O", 0.3243, 0.4732, 0.7978], ["O", 0.617, 0.8472, 0.6743], ["O", 0.5201, 0.3341, 0.4961], ["Ti", 0.3946, 0.3088, 0.8091], ["O", 0.4225, 0.7211, 0.8333], ["O", 0.5585, 0.8475, 0.4308], ["O", 0.1394, 0.714, 0.8026], ["O", 0.9169, 0.7879, 0.6029], ["O", 0.4962, 0.0787, 0.6247], ["Ti", 0.3264, 0.3343, 0.9068], ["O", 0.0367, 0.6351, 0.4441], ["O", 0.8498, 0.4517, 0.9769], ["O", 0.2436, 0.1827, 0.8032], ["Al", 0.6593, 0.683, 0.4951], ["Ti", 0.3732, 0.182, 0.6686], ["Ti", 0.0405, 0.7974, 0.8434], ["O", 0.4858, 0.7214, 0.5051], ["Ti", 0.36, 0.0206, 0.583], ["O", 0.0986, 0.6532, 0.9582], ["Ti", 0.9018, 0.0066, 0.7206], ["Ti", 0.4514, 0.8964, 0.8145], ["O", 0.4029, 0.8252, 0.5929], ["Ti", 0.3455, 0.731, 0.5396], ["Al", 0.4023, 0.4472, 0.6118]]}, "structure_after_r2scan": {"lattice_angstrom": [[8.708, 4.354, 0.0], [-4.354, 8.708, 0.0], [0.0, 0.0, 32.014]], "sites_fractional": [["Si", 0.9944, 0.9971, 0.4054], ["Si", 0.3008, 0.1013, 0.4167], ["Si", 0.1951, 0.3993, 0.4062], ["Si", 0.4838, 0.4953, 0.405], ["Si", 0.4147, 0.8042, 0.4052], ["Si", 0.703, 0.9025, 0.4053], ["Si", 0.608, 0.2038, 0.4059], ["Si", 0.9008, 0.2998, 0.4065], ["Si", 0.768, 0.5976, 0.4111], ["Si", 0.1335, 0.7021, 0.4076], ["C", 0.2505, 0.2459, 0.3766], ["C", 0.3529, 0.9563, 0.3763], ["C", 0.4508, 0.6501, 0.3723], ["C", 0.5495, 0.3505, 0.373], ["C", 0.6531, 0.0519, 0.373], ["C", 0.749, 0.7471, 0.3745], ["C", 0.8473, 0.4566, 0.3769], ["C", 0.9482, 0.15, 0.373], ["C", 0.0524, 0.8442, 0.3752], ["C", 0.1544, 0.5505, 0.3727], ["Si", 0.1018, 0.1988, 0.3408], ["Si", 0.2029, 0.9019, 0.3411], ["Si", 0.3013, 0.6001, 0.3386], ["Si", 0.3981, 0.2971, 0.3406], ["Si", 0.4997, 0.0029, 0.3405], ["Si", 0.6005, 0.6992, 0.3392], ["Si", 0.6995, 0.402, 0.3401], ["Si", 0.8007, 0.1005, 0.3391], ["Si", 0.9017, 0.7961, 0.3407], ["Si", 0.9994, 0.5036, 0.3409], ["C", 0.15, 0.05, 0.306], ["C", 0.45, 0.15, 0.306], ["C", 0.35, 0.45, 0.306], ["C", 0.65, 0.55, 0.306], ["C", 0.55, 0.85, 0.306], ["C", 0.85, 0.95, 0.306], ["C", 0.75, 0.25, 0.306], ["C", 0.05, 0.35, 0.306], ["C", 0.95, 0.65, 0.306], ["C", 0.25, 0.75, 0.306], ["Si", 0.0, 0.0, 0.272], ["Si", 0.3, 0.1, 0.272], ["Si", 0.2, 0.4, 0.272], ["Si", 0.5, 0.5, 0.272], ["Si", 0.4, 0.8, 0.272], ["Si", 0.7, 0.9, 0.272], ["Si", 0.6, 0.2, 0.272], ["Si", 0.9, 0.3, 0.272], ["Si", 0.8, 0.6, 0.272], ["Si", 0.1, 0.7, 0.272], ["C", 0.25, 0.25, 0.238], ["C", 0.35, 0.95, 0.238], ["C", 0.45, 0.65, 0.238], ["C", 0.55, 0.35, 0.238], ["C", 0.65, 0.05, 0.238], ["C", 0.75, 0.75, 0.238], ["C", 0.85, 0.45, 0.238], ["C", 0.95, 0.15, 0.238], ["C", 0.05, 0.85, 0.238], ["C", 0.15, 0.55, 0.238], ["Si", 0.1, 0.2, 0.204], ["Si", 0.2, 0.9, 0.204], ["Si", 0.3, 0.6, 0.204], ["Si", 0.4, 0.3, 0.204], ["Si", 0.5, 1.0, 0.204], ["Si", 0.6, 0.7, 0.204], ["Si", 0.7, 0.4, 0.204], ["Si", 0.8, 0.1, 0.204], ["Si", 0.9, 0.8, 0.204], ["Si", 1.0, 0.5, 0.204], ["C", 0.15, 0.05, 0.17], ["C", 0.45, 0.15, 0.17], ["C", 0.35, 0.45, 0.17], ["C", 0.65, 0.55, 0.17], ["C", 0.55, 0.85, 0.17], ["C", 0.85, 0.95, 0.17], ["C", 0.75, 0.25, 0.17], ["C", 0.05, 0.35, 0.17], ["C", 0.95, 0.65, 0.17], ["C", 0.25, 0.75, 0.17], ["Si", 0.0, 0.0, 0.136], ["Si", 0.3, 0.1, 0.136], ["Si", 0.2, 0.4, 0.136], ["Si", 0.5, 0.5, 0.136], ["Si", 0.4, 0.8, 0.136], ["Si", 0.7, 0.9, 0.136], ["Si", 0.6, 0.2, 0.136], ["Si", 0.9, 0.3, 0.136], ["Si", 0.8, 0.6, 0.136], ["Si", 0.1, 0.7, 0.136], ["C", 0.25, 0.25, 0.102], ["C", 0.35, 0.95, 0.102], ["C", 0.45, 0.65, 0.102], ["C", 0.55, 0.35, 0.102], ["C", 0.65, 0.05, 0.102], ["C", 0.75, 0.75, 0.102], ["C", 0.85, 0.45, 0.102], ["C", 0.95, 0.15, 0.102], ["C", 0.05, 0.85, 0.102], ["C", 0.15, 0.55, 0.102], ["Si", 0.0996, 0.2045, 0.0689], ["Si", 0.1983, 0.902, 0.069], ["Si", 0.2993, 0.6, 0.0656], ["Si", 0.4013, 0.2992, 0.0682], ["Si", 0.5013, 0.9944, 0.0691], ["Si", 0.5961, 0.6947, 0.066], ["Si", 0.6983, 0.3989, 0.0671], ["Si", 0.8001, 0.0999, 0.0692], ["Si", 0.8989, 0.8018, 0.0684], ["Si", 0.0025, 0.5039, 0.0668], ["C", 0.1479, 0.0555, 0.0365], ["C", 0.4549, 0.1444, 0.0372], ["C", 0.3504, 0.4449, 0.0305], ["C", 0.6428, 0.5433, 0.0295], ["C", 0.5455, 0.8451, 0.0326], ["C", 0.8472, 0.9523, 0.0354], ["C", 0.7531, 0.2471, 0.0352], ["C", 0.0533, 0.3532, 0.0323], ["C", 0.9486, 0.6554, 0.033], ["C", 0.2443, 0.7565, 0.0331], ["Si", 0.9936, 0.0194, 0.0035], ["Si", 0.3039, 0.0957, 0.0061], ["Si", 0.2069, 0.3752, 0.9968], ["Si", 0.5021, 0.4591, 0.9927], ["Si", 0.3873, 0.8182, 0.9984], ["Si", 0.7013, 0.8927, 0.0016], ["Si", 0.6084, 0.1777, 0.0038], ["Si", 0.8983, 0.3055, 0.0012], ["Si", 0.7992, 0.5995, 0.0001], ["Si", 0.0856, 0.7374, 0.9994], ["O", 0.4021, 0.9826, 0.8554], ["Ti", 0.9873, 0.7005, 0.4942], ["O", 0.7968, 0.0136, 0.5963], ["Ti", 0.2689, 0.6093, 0.9293], ["O", 0.5341, 0.0926, 0.5507], ["O", 0.1929, 0.4319, 0.9492], ["O", 0.8809, 0.8545, 0.7548], ["Ti", 0.6626, 0.1478, 0.5942], ["O", 0.3099, 0.9006, 0.5398], ["O", 0.6542, 0.0376, 0.9777], ["O", 0.7734, 0.2594, 0.6355], ["O", 0.5637, 0.3405, 0.5857], ["O", 0.9007, 0.7354, 0.8343], ["O", 0.8206, 0.1241, 0.7331], ["Ti", 0.4002, 0.221, 0.512], ["O", 0.6784, 0.9319, 0.8257], ["O", 0.5639, 0.3081, 0.9757], ["O", 0.1054, 0.36, 0.5824], ["Ti", 0.6614, 0.2196, 0.7282], ["O", 0.3143, 0.1786, 0.7161], ["O", 0.3412, 0.4498, 0.4299], ["O", 0.2046, 0.7121, 0.881], ["O", 0.2336, 0.1954, 0.8937], ["Ti", 0.7748, 0.805, 0.7978], ["O", 0.3472, 0.5441, 0.5785], ["O", 0.4768, 0.2934, 0.8685], ["Al", 0.199, 0.2145, 0.6072], ["O", 0.8243, 0.7655, 0.5263], ["O", 0.2859, 0.0609, 0.6313], ["O", 0.6105, 0.7742, 0.7649], ["O", 0.5801, 0.2495, 0.778], ["O", 0.2767, 0.757, 0.4306], ["O", 0.0278, 0.1639, 0.6247], ["O", 0.9475, 0.1603, 0.9776], ["O", 0.7991, 0.2631, 0.554], ["O", 0.4167, 0.7855, 0.6873], ["O", 0.8482, 0.9487, 0.4298], ["O", 0.8131, 0.6565, 0.4583], ["Al", 0.2733, 0.0764, 0.7592], ["O", 0.3984, 0.9428, 0.7677], ["O", 0.3915, 0.7246, 0.9574], ["O", 0.5557, 0.3042, 0.6804], ["O", 0.0722, 0.8653, 0.4907], ["Al", 0.6587, 0.3729, 0.5393], ["O", 0.3464, 0.9668, 0.9777], ["O", 0.2697, 0.2281, 0.9775], ["O", 0.8211, 0.603, 0.6784], ["Ti", 0.1722, 0.9968, 0.5141], ["Ti", 0.7196, 0.4306, 0.6645], ["O", 0.2864, 0.1534, 0.5592], ["Ti", 0.1911, 0.4871, 0.5444], ["Ti", 0.847, 0.6492, 0.574], ["O", 0.6185, 0.5428, 0.4327], ["Ti", 0.9159, 0.3122, 0.5968], ["O", 0.5527, 0.0615, 0.7094], ["O", 0.048, 0.3482, 0.4303], ["O", 0.4686, 0.1571, 0.4303], ["O", 0.9462, 0.9234, 0.6693], ["Ti", 0.8275, 0.7644, 0.656], ["O", 0.4406, 0.4883, 0.9457], ["O", 0.8574, 0.4836, 0.6092], ["Al", 0.2484, 0.0762, 0.8537], ["O", 0.7546, 0.2514, 0.4304], ["O", 0.2299, 0.6542, 0.5174], ["O", 0.7075, 0.719, 0.6096], ["O", 0.766, 0.3801, 0.7143], ["O", 0.1095, 0.0252, 0.7467], ["O", 0.0383, 0.8845, 0.9775], ["O", 0.1322, 0.0471, 0.4298], ["O", 0.7508, 0.7483, 0.977], ["O", 0.1135, 0.9652, 0.8421], ["Ti", 0.9705, 0.9812, 0.6083], ["O", 0.2912, 0.4822, 0.8798], ["O", 0.2719, 0.3659, 0.5119], ["O", 0.0002, 0.5709, 0.538], ["O", 0.3268, 0.3148, 0.6347], ["O", 0.5403, 0.545, 0.6465], ["Ti", 0.5333, 0.7367, 0.6441], ["O", 0.7135, 0.539, 0.5358], ["Ti", 0.3143, 0.6057, 0.8329], ["Ti", 0.5258, 0.8765, 0.724], ["O", 0.0552, 0.0128, 0.5582], ["O", 0.2977, 0.1036, 0.4769], ["O", 0.3755, 0.4617, 0.7998], ["O", 0.6617, 0.8329, 0.6782], ["O", 0.5497, 0.3182, 0.5001], ["Ti", 0.4404, 0.2976, 0.8135], ["O", 0.4646, 0.7104, 0.8368], ["O", 0.5603, 0.8503, 0.4304], ["O", 0.1849, 0.6981, 0.8026], ["O", 0.9564, 0.7726, 0.6059], ["O", 0.5373, 0.0685, 0.6282], ["Ti", 0.3446, 0.3283, 0.9097], ["O", 0.0524, 0.6313, 0.4457], ["O", 0.8504, 0.4514, 0.9773], ["O", 0.2893, 0.1735, 0.8062], ["Al", 0.688, 0.6707, 0.4993], ["Ti", 0.4172, 0.172, 0.6718], ["Ti", 0.0834, 0.7853, 0.8423], ["O", 0.5189, 0.7154, 0.5097], ["Ti", 0.4005, 0.0077, 0.5871], ["O", 0.1141, 0.6563, 0.9574], ["Ti", 0.9487, 0.9943, 0.7244], ["Ti", 0.4939, 0.8862, 0.819], ["O", 0.4414, 0.8113, 0.5983], ["Ti", 0.38, 0.7172, 0.5444], ["Al", 0.4409, 0.435, 0.6138]]}, "definitions": "The barrier for holes is the channel's valence edge less the insulator's, and that for electrons is the insulator's conduction edge less the channel's. By our own rule, the glass's valence edge passes over one filled level for every 20 anions, which in oxides usually puts it 0.2 to 0.7 eV under the highest, and with nitrogen can put it further. Its conduction edge passes over up to as many empty levels that are spread over fewer than ten atoms.", "run_times": ["r²SCAN and HSE06 on the channel's crystal in our DFT code (8 atoms): 9 s on 16 vCPUs (AMD EPYC).", "melt, quench and vibrations of the glass with PET-MAD, 6 runs (116 atoms): 2,775 to 2,867 s each on 4 vCPUs (AMD EPYC).", "r²SCAN relaxation of the glass in our DFT code, 6 runs (116 atoms): 217 to 786 s each on 16 vCPUs (AMD EPYC, Intel Xeon).", "levels of the glass in our DFT code, once with HSE06 and twice with dielectric-dependent PBE0, 6 runs (116 atoms): 371 to 501 s each on 16 vCPUs (AMD EPYC, Intel Xeon).", "melt and quench of the insulator on the channel with PET-MAD, 10 runs (237 atoms): 844 to 1,895 s each on 16 vCPUs (AMD EPYC, Intel Xeon).", "r²SCAN relaxation of the stack in our DFT code, 10 runs (237 atoms): 111 to 315 s each on 16 vCPUs (AMD EPYC, Intel Xeon)."]}